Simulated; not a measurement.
{"formula": "TiPd3Sn", "space_group": "Cmcm", "property": "electric field gradients and quadrupole couplings", "method": {"name": "r²SCAN", "program": "our DFT code", "known_error": "In our tests on 74 crystals, 83 quadrupole couplings of various elements lay typically 10% from the measured ones, and within 25% four times in five, though small ones can be far off."}, "notes": ["The gradients are for atoms at rest. Vzz is the tensor's principal value of largest size. A coupling is the size of eQVzz/h, for the isotope's tabulated quadrupole moment Q (Stone, IAEA, INDC(NDS)-0833, 2021). A site's number counts its element's sites in the structure's order.", "Spin–orbit coupling is left out, which can move the gradients at and beside Sn. In our tests it moved some heavy elements' by next to nothing, and Bi's in Bi₂Se₃ by over half."], "caution": "Some of these results are doubtful; see the notes after them.", "values": {"sites": {"Ti": {"Vzz_1e21_V_per_m2": -0.83, "asymmetry": 0.24, "Vzz_axis": "along b (towards a neighbouring Pd)", "isotope": "49Ti", "quadrupole_coupling_size_MHz": 4.94, "highest_NQR_line_MHz": 1.05}, "Pd1": {"Vzz_1e21_V_per_m2": 4.7, "asymmetry": 0.19, "isotope": "105Pd", "quadrupole_coupling_size_MHz": 75.0, "highest_NQR_line_MHz": 22.3}, "Pd2": {"Vzz_1e21_V_per_m2": -4.4, "asymmetry": 0.08, "isotope": "105Pd", "quadrupole_coupling_size_MHz": 70.2, "highest_NQR_line_MHz": 21.0}, "Pd3": {"Vzz_1e21_V_per_m2": 3.85, "asymmetry": 0.23, "isotope": "105Pd", "quadrupole_coupling_size_MHz": 61.4, "highest_NQR_line_MHz": 18.2}, "Sn": {"Vzz_1e21_V_per_m2": 2.6, "asymmetry": 0.38}}}, "structure": {"cell": {"a": 4.696, "b": 14.549, "c": 4.706}, "sites": [["Ti", "4c", 0, 0.1401, 0.25], ["Pd", "4c", 0, 0.5556, 0.25], ["Pd", "4c", 0, 0.7503, 0.25], ["Pd", "4c", 0, 0.9483, 0.25], ["Sn", "4c", 0, 0.3549, 0.25]], "relaxed_in": "r²SCAN", "starting_structure": "a calculated one from the Alexandria database"}, "ground_state": {"method": "r²SCAN", "program": "our DFT code", "energy_above_hull_meV_per_atom": 0, "magnetic_order": "none"}, "notes_on_the_results": {"notes": ["The gradient at Pd1, Pd2 and Pd3 is what is left of large parts that cancel. In our repeats of gradients over 0.3 × 10²¹ V/m² that passed our other checks, our DFT code's and VASP's sizes differed by over a quarter at 3 of 36 sites of Pd and 12 of 55 of Pt.", "At Pd1, Pd2, Pd3 and Sn, a coarser mesh of k-points may change the gradient by up to a quarter, or by 0.04 × 10²¹ V/m² where it is small."]}, "run_times": {"this_property": ["Our DFT code, r²SCAN single point with electric field gradients, 2 runs (10 atoms): 15 s (1,200 k-points) and 31 s (2,496 k-points) on 16 vCPUs (AMD EPYC)."]}}